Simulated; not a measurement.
{"formula": "Mg3InGa8", "space_group": "P3m1", "property": "orbital make-up of the electronic states", "method": {"name": "r²SCAN, with Löwdin's projections of the states", "program": "our DFT code", "known_error": "In our tests on 61 crystals, our DFT code and VASP agreed within 0.05 eV on a centre and 1 point on a share nine times in ten, but another choice of orbitals often changes a share by 10 to 60% of itself, and typically moves a centre by 0.1 eV, or by 0.3 for an early metal's d and 0.7 for a metal's p."}, "notes": ["Our DFT code projects the states on free atoms' orbitals, made orthogonal by Löwdin's method, and our own script averages over energy, so counts and shares are approximate.", "A shell's centre is the mean energy of the middle 80% of its filled states, over all its element's atoms, and its marks are the means around their 10% and 90% points. Its count includes its share of the bonds, so a formally empty shell has one too.", "Energies are from the Fermi level, and states are counted down to −17 eV. A shell may have gaps between its marks, so its centre is a mean and needn't be a level. Weight in a distant band can pull a mark far out, and the centre too.", "Densities of states are of both spins, and are converged to about 5%, except beside narrow peaks and in dips. Those at the Fermi level are averaged over about 0.1 eV, so beside a steep edge they take in its tail.", "The rest of the states lies in shells that aren't named, such as most elements' outer s, or in no orbital, as between the atoms. Most metals' empty p shells aren't projected on, so their neighbours' counts and shares take in part of that weight.", "These states are calculated without spin–orbit coupling, which would split In 5p."], "values": {"filled_shells": {"In 5s": {"electrons_per_atom": 1.3, "centre_eV": -4.4, "lower_mark_eV": -9.0, "upper_mark_eV": -0.8}, "In 5p": {"electrons_per_atom": 1.7, "centre_eV": -4.16, "lower_mark_eV": -9.5, "upper_mark_eV": -0.7}, "Ga 4s": {"electrons_per_atom": 1.2, "centre_eV": -6.0, "lower_mark_eV": -10.3, "upper_mark_eV": -1.3}, "Ga 4p": {"electrons_per_atom": 2.3, "centre_eV": -4.06, "lower_mark_eV": -8.8, "upper_mark_eV": -0.8}}, "states_at_the_fermi_level_per_eV_per_atom": 0.36, "mean_states_per_eV_per_atom_in_ranges_from_the_fermi_level": {"−1.5 to 0 eV": 0.33, "−0.3 to 0 eV": 0.34, "0 to 0.3 eV": 0.37, "0 to 1.5 eV": 0.38}, "shares_at_the_fermi_level_percent": {"Ga 4p": 55, "Ga 4s": 18, "In 5p": 7, "In 5s": 4, "the rest": 16}, "states_at_the_fermi_level_per_eV_per_atom_of_its_element": {"In 5s": 0.18, "In 5p": 0.28, "Ga 4s": 0.099, "Ga 4p": 0.3}}, "structure": {"cell": {"a": 5.726, "c": 8.068}, "sites": [["Mg", "1a", 0, 0, 0], ["Mg", "1a", 0, 0, 0.372], ["Mg", "1b", "1/3", "2/3", 0.5016], ["In", "1b", "1/3", "2/3", 0.8685], ["Ga", "1c", "2/3", "1/3", 0.4423], ["Ga", "1c", "2/3", "1/3", 0.9357], ["Ga", "3d", 0.4924, 0.5076, 0.1903], ["Ga", "3d", 0.8442, 0.1558, 0.6857]], "relaxed_in": "r²SCAN", "starting_structure": "a calculated one from the Alexandria database"}, "ground_state": {"method": "r²SCAN", "program": "our DFT code", "energy_above_hull_meV_per_atom": 125, "magnetic_order": "none"}, "notes_on_the_results": {"notes": ["Within 1.5 eV of the Fermi level the density of states, per eV and atom and averaged over about 0.1 eV, is highest (0.43) at +1.15 eV. Within 1.5 eV of the Fermi level it is lowest (0.31) at −1.40 eV."]}, "run_times": {"this_property": ["Our DFT code, r²SCAN single point with density of states (12 atoms, 245 k-points, 1,352-point k-mesh for the density of states): 63 s on 16 vCPUs (Intel Xeon)."]}}